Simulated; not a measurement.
{"formula": "YAlTeO6", "space_group": "P-31c", "property": "point defect", "of": {"defect": "N on O's site"}, "method": {"name": "HSE06 supercell at one k-point, with the atoms held where r²SCAN left them after a search in PBEsol, and corrected for its size", "program": "VASP 6.6.1, with our DFT code for the band gap and the permittivities, and pydefect 0.10.1 for the correction"}, "notes": ["Charges from +3 to −1 were calculated, in a supercell of 72 atoms whose images lie 9.8 Å apart. There, at one mean-value k-point, away from Γ, VASP relaxed 16 defect structures with PBEsol, and then, with r²SCAN, the best at each charge that the defect held. A relaxation stops, often at its first step in the second functional, once it is predicted to gain under 4 meV more in the first or 8 meV in the second, and that gain is counted. One that runs out of steps may have up to 50 meV left. The size correction (after Kumagai and Oba) uses a static permittivity of 11.0 to 12.0 by axis.", "Only the nearest neighbours are listed, so longer bonds may be left out.", "The remaining notes are on the crystal's structure and ground state.", "The gap in r²SCAN is typically 20 to 30% too narrow, by our tests."], "caution": "Some of these results are doubtful; see the notes after them.", "structure": {"cell": {"a": 5.017, "c": 9.79}, "sites": [["Y", "2b", 0, 0, 0], ["Al", "2c", "1/3", "2/3", 0.25], ["Te", "2d", "2/3", "1/3", 0.25], ["O", "12i", 0.002, 0.3666, 0.1421]], "relaxed_in": "r²SCAN", "starting_structure": "a calculated one from the Alexandria database"}, "values": {"host_band_gap_eV": 5.64, "stable_charges": null, "transition_levels": [{"charges": "+3/+2", "above_valence_band_eV": 0.84, "below_conduction_band_eV": 4.79}, {"charges": "+2/0", "above_valence_band_eV": null, "below_conduction_band_eV": null}, {"charges": "0/-1", "above_valence_band_eV": 3.0, "below_conduction_band_eV": 2.64}]}, "ground_state": {"method": "r²SCAN", "program": "our DFT code", "energy_above_hull_meV_per_atom": 0, "magnetic_order": "none"}, "notes_on_the_results": {"notes": ["VASP then ran HSE06 on five of the defect's structures and on the perfect cell, with the atoms held. Those are the states that were stable in r²SCAN or might become so, and the hybrid hasn't tested any other charge. The valence-band top is the perfect cell's highest level, moved by r²SCAN's step from its k-point to the true top, and the gap of 5.6 eV is HSE06's by our DFT code. These values leave out spin–orbit coupling, which hardly changes the ground state's gap.", "At a charge of +1 it was run only without spin, between two states that have spin. So a lower state there may have been missed, and the level that skips it isn't settled.", "As the Fermi level rises through the gap, the defect's charge seems to go from +3 to +2, then 0, then −1. (+3/+2) lies 0.84 eV above the valence-band top and 4.79 eV below the conduction-band bottom. (+2/0) isn't settled, and came out 1.21 eV above the valence-band top and 4.43 eV below the conduction-band bottom. It takes more than one electron at once, but there the charge +1 lies 0.01 eV higher, so near that a negative U isn't shown. (0/−1) lies 3.00 eV above the valence-band top and 2.64 eV below the conduction-band bottom.", "Counting from the valence-band top, the study from r²SCAN's energies, in the same gap, has (+3/+2) at 0.74 eV; (+2/0) at 1.16 eV; (0/−1) at 3.05 eV.", "At a charge of −1, it has 1 Te at 1.89 Å, 1 Al at 1.90 Å and 1 Y at 2.22 Å, where O had 1 Al at 1.91 Å, 1 Te at 1.92 Å and 1 Y at 2.30 Å. At a charge of 0, with one unpaired electron and 81% of the atoms' spin on one N, it has 1 Al at 1.96 Å, 1 Te at 1.98 Å and 1 Y at 2.36 Å, where O had 1 Al at 1.91 Å, 1 Te at 1.92 Å and 1 Y at 2.30 Å. At a charge of +2, with one unpaired electron and 67% of the atoms' spin on one N, it has 1 O at 1.38 Å and 1 Y at 2.45 Å, where O had 1 Al at 1.91 Å, 1 Te at 1.92 Å and 1 Y at 2.30 Å (of which 1 Al is now 2.14 Å away and 1 Te is now 2.21 Å away), and lies 0.8 Å off the site, and one O atom has moved 0.8 Å towards the defect's site. At a charge of +3, it has 2 O at 1.41 to 1.55 Å, where O had 1 Al at 1.91 Å, 1 Te at 1.92 Å and 1 Y at 2.30 Å (of which 1 Y is now 2.65 Å away, 1 Al is now 2.52 Å away and 1 Te is now 2.18 Å away), and lies 1.3 Å off the site.", "In the study in r²SCAN, the last hole at a charge of +3 is bound hardly more deeply, if at all, than one that traps itself in the perfect crystal, which gains 0.84 eV with its self-interaction avoided. So it may belong or pass to the host, and that charge may not be stable. HSE06 often makes so wide a gap too narrow, by a few tenths of an eV or, in the widest, by over 2 eV, so levels may lie further from one edge or both than is given, and one just inside the true gap may be missed."], "on_the_method": {"known_error": "Only two deep acceptors' levels were checked, which were 0.06 and 0.13 eV deeper than measured."}}, "run_times": {"this_property": ["Our DFT code, r²SCAN single point (18 atoms, 48 k-points): 6 s on 4 vCPUs (Intel Xeon 6975P-C).", "Our DFT code, HSE06 single point with band energies (18 atoms, 32 k-points, bands at 1 k-point): 27 s on 16 vCPUs (AMD EPYC).", "Our DFT code, r²SCAN single point with band energies (18 atoms, 108 k-points, bands at 4 k-points): 12 s on 4 vCPUs (Intel Xeon 6975P-C).", "Our DFT code, r²SCAN DFPT Γ-point phonons, permittivity and Born charges with their ground state (18 atoms, 48 k-points, further k-points of its own for the field's response): 51 s on 4 vCPUs (AMD EPYC 9R45).", "pydefect, finite-size charge corrections, 21 runs: 2 to 4 s each on 4 vCPUs, summing to 51 s.", "Its runs, timed or not, include those on the perfect crystal, and the semilocal search for the defect's structures."]}}